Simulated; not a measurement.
{"formula": "RbZr2(PO4)3", "space_group": "R-3c", "property": "point defect", "of": {"defect": "N on O's site", "site": ["O", "36f", 0.0548, 0.2143, 0.2009]}, "method": {"name": "HSE06 supercell at one k-point, with the atoms held where r²SCAN left them after a search in PBEsol, and corrected for its size", "program": "VASP 6.6.1, with our DFT code for the band gap and the permittivities, and pydefect 0.10.1 for the correction"}, "notes": ["Charges from +1 to −1 were calculated, in a supercell of 108 atoms whose images lie 9.6 Å apart. There, at one mean-value k-point, away from Γ, VASP relaxed eleven defect structures with PBEsol, and then, with r²SCAN, the best at each charge that the defect held. A relaxation stops, often at its first step in the second functional, once it is predicted to gain under 4 meV more in the first or 8 meV in the second, and that gain is counted. One that runs out of steps may have up to 50 meV left. The size correction (after Kumagai and Oba) uses a static permittivity of 9.5 to 9.7 by axis. Of two sites it is on the one that is lowest at a charge of −1, by 0.04 eV in PBEsol. Its other charges were started only there, and on another site its levels may differ.", "Each charge's spin was chosen at a k-point that splits degenerate levels, and in PBEsol unless another came close there, so a higher one may be the true one. Only the nearest neighbours are listed, so longer bonds may be left out.", "The remaining notes are on the crystal's structure and ground state.", "The gap in r²SCAN is typically 20 to 30% too narrow, by our tests."], "caution": "Some of these results are doubtful; see the notes after them.", "structure": {"cell": {"a": 8.707, "c": 24.529}, "sites": [["Rb", "6b", 0, 0, 0], ["Zr", "12c", 0, 0, 0.1511], ["P", "18e", 0.2848, 0, 0.25], ["O", "36f", 0.0262, 0.2017, 0.9004], ["O", "36f", 0.0548, 0.2143, 0.2009]], "relaxed_in": "r²SCAN", "starting_structure": "a calculated one from the Materials Cloud three-dimensional crystals database, as copied in the data set Massive Atomic Diversity"}, "values": {"host_band_gap_eV": 6.33, "stable_charges": [1, 0, -1], "transition_levels": [{"charges": "+1/0", "above_valence_band_eV": 1.59, "below_conduction_band_eV": 4.73}, {"charges": "0/-1", "above_valence_band_eV": 2.6, "below_conduction_band_eV": 3.73}]}, "ground_state": {"method": "r²SCAN", "program": "our DFT code", "energy_above_hull_meV_per_atom": 0, "magnetic_order": "none"}, "notes_on_the_results": {"notes": ["VASP then ran HSE06 on three of the defect's structures and on the perfect cell, with the atoms held. Those are the states that were stable in r²SCAN or might become so, and the hybrid hasn't tested any other charge. The valence-band top is the perfect cell's highest level, moved by r²SCAN's step from its k-point to the true top, and the gap of 6.3 eV is HSE06's by our DFT code.", "As the Fermi level rises through the gap, the defect's charge goes from +1 to 0, then −1. (+1/0) lies 1.59 eV above the valence-band top and 4.73 eV below the conduction-band bottom. (0/−1) lies 2.60 eV above the valence-band top and 3.73 eV below the conduction-band bottom.", "Counting from the valence-band top, the study from r²SCAN's energies, in the same gap, has (+1/0) at 1.63 eV; (0/−1) at 2.61 eV.", "At a charge of −1, it has 1 P at 1.55 Å and 1 Zr at 1.96 Å, where O had 1 P at 1.53 Å and 1 Zr at 2.08 Å. At a charge of 0, with one unpaired electron and 79% of the atoms' spin on one N, it has 1 P at 1.61 Å and 1 Zr at 2.16 Å, where O had 1 P at 1.53 Å and 1 Zr at 2.08 Å. At a charge of +1, with two unpaired electrons and 77% of the atoms' spin on one N, it has 1 P at 1.67 Å and 1 Zr at 2.30 Å, where O had 1 P at 1.53 Å and 1 Zr at 2.08 Å.", "HSE06 often makes so wide a gap too narrow, by a few tenths of an eV or, in the widest, by over 2 eV, so levels may lie further from one edge or both than is given, and one just inside the true gap may be missed."], "on_the_method": {"known_error": "Only two deep acceptors' levels were checked, which were 0.06 and 0.13 eV deeper than measured."}}, "run_times": {"this_property": ["Our DFT code, r²SCAN single point (36 atoms, 25 k-points): 17 s on 4 vCPUs (Intel Xeon).", "Our DFT code, HSE06 single point with band energies (36 atoms, 16 k-points, bands at 2 k-points): 89 s on 16 vCPUs (AMD EPYC).", "Our DFT code, r²SCAN single point with band energies (36 atoms, 50 k-points, bands at 4 k-points): 13 s on 16 vCPUs (Intel Xeon).", "Our DFT code, r²SCAN DFPT Γ-point phonons, permittivity and Born charges with their ground state (36 atoms, 25 k-points, further k-points of its own for the field's response): 81 s on 16 vCPUs (AMD EPYC).", "pydefect, finite-size charge corrections, 12 runs: 2 to 4 s each on 4 vCPUs, summing to 34 s.", "Its runs, timed or not, include those on the perfect crystal, and the semilocal search for the defect's structures."]}}